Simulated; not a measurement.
{"formula": "Bi12SiO20", "space_group": "I23", "property": "point defect", "of": {"defect": "O vacancy", "site": ["O", "8c", 0.4061, 0.4061, 0.4061]}, "method": {"name": "r²SCAN supercell at one k-point, searched from several starting structures in PBEsol, corrected for its size, and set against HSE06's band edges", "program": "VASP 6.6.1, with our DFT code for the band edges and the permittivity, and pydefect 0.10.1 for the correction", "known_error": "Seven anion vacancies' levels were 0.6 eV from measured ones on average; formation energies were 0.5 eV off for Schottky and Frenkel pairs, nearly all in halides, and a like calculation of neutral oxygen vacancies was 0.8 eV off."}, "notes": ["Only the nearest neighbours are listed, so longer bonds may be left out. In such a compound of Bi, HSE06's gap may be too wide as well as too narrow, and the levels' depths err with it. The edges' error also passes into the formation energies of charged states, and of those with a shallow or localised carrier.", "The remaining notes are on the crystal's structure and ground state.", "With spin–orbit coupling a gap in r²SCAN is usually too narrow, so it needn't be nearer the real one than the gap without."], "caution": "Some of these results are doubtful; see the notes after them.", "structure": {"cell": {"a": 10.147}, "sites": [["Bi", "24f", 0.0162, 0.1759, 0.3178], ["Si", "2a", 0, 0, 0], ["O", "8c", 0.1972, 0.1972, 0.1972], ["O", "8c", 0.4061, 0.4061, 0.4061], ["O", "24f", 0.0136, 0.3667, 0.7503]], "relaxed_in": "r²SCAN", "starting_structure": "a measured one from the Crystallography Open Database"}, "values": {"host_band_gap_eV": 3.61, "stable_charges": null, "transition_levels": [{"charges": "+2/+1", "above_valence_band_eV": null, "below_conduction_band_eV": null}, {"charges": "+1/0", "above_valence_band_eV": null, "below_conduction_band_eV": null}], "formation_energy_with_fermi_level_at_valence_band_top_eV": {"+2": -3.27, "+1": null, "0": 3.28}, "formation_energy_with_fermi_level_in_mid_gap_eV": 0.33, "growth_for_these_energies": {"favours_the_defect": "most", "chemical_potentials_from_elements_at_0_K_eV": {"O": -2.17}, "in_equilibrium_with": ["elemental Bi", "solid Bi₄Si₃O₁₂ from the Materials Project"]}, "opposite_growth": {"chemical_potentials_from_elements_at_0_K_eV": {"O": -1.1}, "in_equilibrium_with": ["O₂ gas at 1000 K and 1 bar"], "adds_to_formation_energy_eV": 1.07}, "unpaired_electrons": {"+2": 0, "+1": 1, "0": 0}}, "ground_state": {"method": "r²SCAN", "program": "our DFT code", "energy_above_hull_meV_per_atom": 0, "magnetic_order": "none"}, "notes_on_the_results": {"notes": ["Charges from +2 to 0 were calculated, in a supercell of 66 atoms whose images lie 10.1 Å apart. There, at one mean-value k-point, away from Γ, VASP relaxed eight defect structures with PBEsol, and then, with r²SCAN, the best at each charge that the defect held. A relaxation stops, often at its first step in the second functional, once it is predicted to gain under 4 meV more in the first or 8 meV in the second, and that gain is counted. One that runs out of steps may have up to 50 meV left. The size correction (after Kumagai and Oba) uses a static permittivity of 42. Of three sites it is on the one that is lowest at a charge of +2, by 0.10 and 0.26 eV in PBEsol. Its other charges were started only there, and on another site its levels may differ.", "Aligned by the mean electrostatic potential, HSE06's valence-band top lies 0.53 eV below r²SCAN's, and its conduction-band bottom 0.20 eV above r²SCAN's, whose gap is 2.88 eV with the supercell's settings. These values leave out spin–orbit coupling, which narrows the ground state's gap by 0.35 eV. Unless it is said below, a deep level stays put while those edges move, so its depth changes by that edge's shift.", "The charges' crossing (+2/0) lies 3.28 eV above the valence-band top.", "At a charge of +2, one O atom nearby moves 1.0 Å towards the site, and then has 1 Si at 1.70 Å. At a charge of 0, its nearest Si (at first 1.65 Å away) moves about 0.1 Å inwards. At a charge of +1 the defect has the localised electron. 47% of its orbital is on one Bi, with 10% on one O nearby. The Bi's 4 bonds to O, of 2.10 to 2.45 Å, lengthen by between 0.02 and 0.35 Å. The Bi moves 0.29 Å relative to those neighbours.", "The following capture's numbers are only for information, and aren't settled, since the energy of one of its two charges isn't. At a charge of +1 the defect can capture a hole from the valence-band top, which frees 3.22 eV. The atoms then move, by 6.4 amu^½ Å in mass-weighted distance, and give 1.08 eV to phonons, so the emission peaks at 2.13 eV. Of that relaxation, 0.28 eV is the correction for the cell's size, mostly for the ions' polarisation beyond it. The motion and its forces are only those within the cell. By the forces that set off that motion, the phonons' mean energy is 38 meV, and so the Huang–Rhys factor is 29. That makes the band 0.47 eV wide at half its height in the cold, and 0.60 eV at 300 K. The two states' parabolas cross 1.1 eV up, which is the classical barrier to capture without light. Any error in HSE06's gap passes into these energies.", "No run was made at a negative charge, since the search stops where PBEsol shows no level of the defect's own for more electrons, so such a state isn't ruled out.", "At a charge of +1 the electron is loosely trapped. In our tests such ones came out up to 1.1 eV deeper than in HSE06, so that charge's energy and levels aren't settled. A separate search, for the crystal's neutral vacancies, which our DFT code relaxed from a learned potential's guesses, found this defect lower, with a formation energy at the valence-band top of 1.11 eV at a charge of 0, though perhaps on another site. So a stable charge or a level may be missing or wrong here.", "These numbers aren't settled, and are only for information. The charges that came out stable are +2, +1 and 0. With the Fermi level at the valence-band top, the formation energy came out at −0.06 eV at a charge of +1. A localised carrier's energy is from an orbital of the distorted cell without it, and moves with its band edge from r²SCAN to HSE06. Counted from the valence-band top, the runs put the level (+2/+1) at 3.22 eV and the level (+1/0) at 3.34 eV.", "O₂ is taken as no richer than at 1000 K and 1 bar, and all else is at 0 K. With the Fermi level less than 1.64 eV above the valence-band top its energy is below zero, so it would form until it had pushed the Fermi level back.", "The remaining notes are on the crystal's structure and ground state.", "The ground state's band edges weren't searched for again with spin–orbit coupling, so its gap with that may be too wide.", "Without spin–orbit coupling, a wide gap in r²SCAN of an oxide of Bi is typically within about 10% of the measured edge of absorption."]}, "run_times": {"this_property": ["Our DFT code, r²SCAN single point (33 atoms, 5×5×5 k-mesh): 23 s on 16 vCPUs (AMD EPYC).", "Our DFT code, HSE06 single point with band energies (33 atoms, 3×3×3 k-mesh, bands at 2 k-points): 2.2 min on 16 vCPUs (AMD EPYC).", "Our DFT code, r²SCAN single point with band energies (33 atoms, 32 k-points, bands at 4 k-points): 27 s on 4 vCPUs (AMD EPYC).", "Our DFT code, r²SCAN DFPT Γ-point phonons, permittivity and Born charges with their ground state (33 atoms, 3×3×3 k-mesh, further k-points of its own for the field's response): 2.7 min on 16 vCPUs (AMD EPYC).", "pydefect, finite-size charge corrections, 12 runs: 2 to 7 s each on 4 vCPUs (AMD EPYC), summing to 41 s.", "Its runs, timed or not, include those on the perfect crystal, and any on an element, but not those behind its hull of competing phases."]}}